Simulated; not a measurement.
{"formula": "Na3Mg2IrO6", "space_group": "C2/m", "property": "relaxed structure and formation energy", "method": {"name": "r²SCAN", "program": "dft", "known_error": "On oxides and halides in our tests, it missed measured formation enthalpies by 0.07 eV per atom and volumes by 1% on average. Its competing phases and elements may have used any of our builds. Put on one zero, their energies agreed within 0.13 meV per atom in nine of ten, but about one magnetic run in fifty ended in another state."}, "notes": ["A learned potential took the relaxation's first steps, and DFT finished it. No distortion of lower symmetry was looked for, except any that an order of spins or orbitals brings, so the crystal may be unstable against one.", "The values with spin–orbit coupling rest on a further run, with no atom moved and the spins started along c. All the others leave it out.", "The hull is built from a list of measured and predicted phases of these elements, in the same method. Most of those were relaxed by a learned potential and then loosely by DFT, which in a few left the potential's cell as it was.", "In our tests the cohesive energies of 22 transition metals missed by 0.4 eV per atom on average, and a compound carries its elements' errors in proportion.", "A label such as Na1 counts that element's sites, in the structure's order.", "The formation energy is relative to bcc Na, hcp Mg, fcc Ir and O₂ molecules.", "Our list of phases has no other structure of this formula, so none was compared.", "Its gap is called direct or indirect in the zone of the magnetic cell, which is twice as large as the crystal's primitive cell and folds its bands.", "Its two gaps alone don't show whether spin–orbit coupling has inverted the bands.", "With spin–orbit coupling a gap in r²SCAN is usually too narrow, unless the bands are inverted, so it needn't be nearer the real one than the gap without.", "The magnetic orders were compared without spin–orbit coupling, which is strong on Ir, and can change which is lowest.", "r²SCAN can choose the wrong magnetic order, or give one to a crystal that really has none."], "caution": "Some of these results are doubtful; see the notes after them.", "values": {"formation_energy_eV_per_atom": -1.966, "energy_above_hull_meV_per_atom": 1, "cohesive_energy_eV_per_atom": 4.53, "band_gap_eV": 0.28, "gap_is_direct": true, "least_direct_gap_eV": 0.28, "density_g_per_cm3": 5.25, "volume_Å3_per_atom": 10.69, "magnetic_order": "antiferromagnetic", "kind_of_order_is_decided_in_this_method": true, "net_moment_μB_per_formula_unit": 0.0, "formation_energy_with_spin_orbit_eV_per_atom": -1.976, "band_gap_with_spin_orbit_eV": 0.16, "dimensions_of_bonding": 3, "is_polar": false, "nearest_neighbours_Å": {"Ir–O": 1.95, "Mg–O": 2.08, "Na–O": 2.32}, "neighbours": {"Na1": "6 O (4 at 2.34 and 2 at 2.45 Å) [NaO₆ octahedron, angles 79 to 101°]", "Na2": "6 O (2 at 2.32, 2 at 2.37 and 2 at 2.38 Å) [NaO₆ octahedron, angles 76 to 101°]", "Mg": "6 O (2 at 2.08, 2 at 2.10 and 2 at 2.13 Å) [MgO₆ octahedron, angles 80 to 96°]", "Ir": "6 O (2 at 1.95 and 4 at 2.02 Å) [IrO₆ octahedron, angles 86 to 94°]", "O1": "1 Ir at 1.95 Å, 2 Mg at 2.13 Å and 3 Na (2 at 2.37 and 1 at 2.45 Å)", "O2": "1 Ir at 2.02 Å, 2 Mg at 2.08 and 2.10 Å and 3 Na (1 at 2.32, 1 at 2.34 and 1 at 2.38 Å)"}, "shortest_distances_of_other_pairs_Å": {"Na–Na": 3.0, "Mg–Mg": 3.02, "Mg–Ir": 3.05, "Na–Mg": 3.16, "Na–Ir": 3.18}, "lowest_mixture_of_other_formulas": [{"formula": "Na3IrO4", "space_group": "C2/m", "share_of_atoms": 0.667, "formation_energy_eV_per_atom": -1.464, "structure_is_from": "our own calculations"}, {"formula": "MgO", "space_group": "Fm-3m", "share_of_atoms": 0.333, "formation_energy_eV_per_atom": -2.973, "structure_is_from": "the Materials Project"}], "energy_above_that_mixture_meV_per_atom": 1}, "structure": {"cell": {"a": 5.253, "b": 9.212, "c": 5.588, "beta": 108.35}, "sites": [["Na", "2a", 0, 0, 0], ["Na", "4g", 0, 0.3291, 0], ["Mg", "4h", 0, 0.1694, 0.5], ["Ir", "2d", 0, 0.5, 0.5], ["O", "4i", 0.2546, 0, 0.6995], ["O", "8j", 0.2281, 0.3393, 0.7052]], "relaxed_in": "r²SCAN", "before_relaxation": {"source": "a calculated one from the Open Quantum Materials Database", "space_group": "C2/m", "cell": {"a": 5.297, "b": 9.167, "c": 5.598, "beta": 108.57}, "sites": [["Na", "2a", 0, 0, 0], ["Na", "4g", 0, 0.3318, 0], ["Mg", "4h", 0, 0.1671, 0.5], ["Ir", "2d", 0, 0.5, 0.5], ["O", "4i", 0.2475, 0, 0.702], ["O", "8j", 0.2283, 0.3394, 0.7051]]}}, "notes_on_the_results": {"notes": ["Through its 6 O, each Na shares edges with 6 Na, 4 Mg and 2 Ir, and corners with 4 Mg and 2 Ir. Through its 6 O, Mg shares edges with 6 Na, 3 Mg and 3 Ir, and corners with 6 Na. Through its 6 O, Ir shares edges with 6 Na and 6 Mg, and corners with 6 Na.", "The relaxed crystal is itself among the listed phases, one from OQMD.", "Without a U, the gap in r²SCAN of a compound with moments on an open d shell can be several times too narrow.", "By the formula's charges, its Ir has four 5d electrons, and in an octahedron spin–orbit coupling usually leaves such an ion with no moment (J = 0). So the real crystal may well have no moments on Ir, and no order of them. In our tests K₂OsBr₆ and Ba₂YIrO₆ kept their moments even with the coupling, though both are really non-magnetic (Warzanowski et al., doi:10.1103/PhysRevB.108.125120, 2023; and Hammerath et al., arXiv:1707.06027, 2017)."]}, "run_times": {"relaxation_and_ground_state": ["The learned potential PET-MAD, first guess at the structure, which DFT may not use (12 atoms): 10 s on 4 vCPUs (AMD EPYC).", "r²SCAN single point, 5 runs (12 atoms): from 11 s (80 k-points, spin-polarised) to 36 s (180 k-points, spin-polarised, light settings) on 4 vCPUs, summing to 87 s.", "r²SCAN single point, 8 runs (spin-polarised): from 4 s (24 atoms, 80 k-points, light settings) to 18 s (24 atoms, 144 k-points) on 16 vCPUs, summing to 74 s.", "r²SCAN relaxation, 2 runs (spin-polarised): 20 s (12 atoms, 288 k-points, 7 steps) and 22 s (24 atoms, 90 k-points, 6 steps) on 16 vCPUs.", "r²SCAN single point with band energies, 4 runs (24 atoms, spin-polarised): from 11 s (144 k-points, bands at 49 k-points) to 54 s (144 k-points, bands at 147 k-points) on 16 vCPUs, summing to 1.8 min.", "r²SCAN+SOC single point with band energies, 2 runs (24 atoms, 50 k-points): 23 s (with a search for the band edges over many further k-points) and 42 s (bands at 15 k-points) on 16 vCPUs.", "Together these used 83 vCPU-minutes."]}}